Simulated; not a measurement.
{"formula": "In4(P2S6)3", "space_group": "P2_1/c", "property": "surface energy and band edges", "of": {"face": "(1 0 1)", "termination": "2 S (out of In2P2S6), with PS3 (out of InP2S6) at 0.91 Å, InPS3 (out of InP2S6) at 1.86 Å, In2P2S4 (out of In2P2S6) at 2.82 Å and InP2S6 at 3.76 Å beneath it as cut"}, "method": {"name": "r²SCAN+rVV10 on a slab, with HSE06 for the band edges that are marked so", "program": "dft", "known_error": "In our tests on ten faces, ionisation energies were on average 0.4 eV off in HSE06 and 0.8 in r²SCAN, and up to 1.1 and 1.7 too low (MgO), and seven faces' affinities 0.3 and 0.4 eV off on average, and up to 0.9 and 1.2; the surface energy is untested."}, "notes": ["Layers, chains or molecules can stay where the learned potential left them, with forces under the limit, so the outer atoms' moves are unsure.", "The cut isn't flat, but goes round some atoms.", "The cut breaks 1.8 In–S (2.61 Å) bonds per nm², for the two new faces together.", "The slab is bare and stoichiometric. A learned potential (PET-OMat) chose its cut and starting positions, from which r²SCAN+rVV10 relaxed it, with its middle held. A reconstruction may have been missed.", "The remaining notes are on the crystal's structure and ground state.", "The gap in r²SCAN+rVV10 is typically 20 to 30% too narrow, by our tests."], "values": {"surface_energy_J_per_m2": 0.28, "ionisation_energy_eV": 6.5, "electron_affinity_eV": 4.57, "ionisation_energy_hse06_eV": 6.92, "electron_affinity_hse06_eV": 4.38, "gap_at_face_eV": 1.93, "tensile_surface_stress_averaged_over_directions_N_per_m": 0.0, "outer_atoms_move_out_from_slab_middle_A": {"S": {"least": -0.13, "greatest": 0.34}}}, "structure": {"cell": {"a": 6.854, "b": 10.537, "c": 18.248, "beta": 107.34}, "sites": [["In", "4e", 0.0004, 0.1497, 0.3242], ["In", "4e", 0.002, 0.179, 0.0107], ["P", "4e", 0.1691, 0.0085, 0.8533], ["P", "4e", 0.1711, 0.5129, 0.6861], ["P", "4e", 0.1704, 0.0035, 0.516], ["S", "4e", 0.2463, 0.5057, 0.584], ["S", "4e", 0.2469, 0.5107, 0.9184], ["S", "4e", 0.2465, 0.1739, 0.9158], ["S", "4e", 0.2538, 0.0183, 0.7571], ["S", "4e", 0.2517, 0.6579, 0.0818], ["S", "4e", 0.2587, 0.6523, 0.4136], ["S", "4e", 0.2581, 0.6734, 0.7459], ["S", "4e", 0.2601, 0.1487, 0.2448], ["S", "4e", 0.2606, 0.1554, 0.5851]], "relaxed_in": "r²SCAN+rVV10", "starting_structure": "a measured one from the Crystallography Open Database", "slab": {"atoms": 168, "thickness_A": 16.8, "surface_cell": {"a": 10.54, "b": 21.32, "gamma": 90.0}}}, "ground_state": {"method": "r²SCAN+rVV10", "program": "dft", "energy_above_hull_meV_per_atom": 0, "magnetic_order": "none"}, "run_times": {"this_property": ["The learned potential PET-OMat, first guess at the structure, which DFT may not use (56 atoms): 22 s on 4 vCPUs (AMD EPYC).", "The learned potential PET-OMat, screening and relaxations of candidate slabs, 4 runs: from 4.2 min (at most 128 atoms, 1 face) to 9.4 min (at most 128 atoms, 10 faces) on 16 vCPUs (AMD EPYC), summing to 25 min.", "r²SCAN+rVV10 relaxation in a fixed cell (112 atoms, 2 k-points, cell with vacuum, 4 steps): 4 s on one H100 GPU.", "r²SCAN+rVV10 single point, 12 runs: from 12 s (56 atoms, 10 k-points) to 2.0 min (168 atoms, 2 k-points, cell with vacuum) on 16 vCPUs, summing to 11 min.", "r²SCAN+rVV10 relaxation in a fixed cell, 5 runs (2 k-points, cell with vacuum): from 62 s (112 atoms, 7 steps) to 2.9 min (168 atoms, 6 steps) on 16 vCPUs, summing to 8.3 min.", "r²SCAN+rVV10 single point with band energies, 5 runs: from 10 s (56 atoms, 6 k-points, bands at 1 k-point) to 6.2 min (168 atoms, 4 k-points, bands at 9 k-points, cell with vacuum) on 16 vCPUs, summing to 16 min.", "HSE06 single point with band energies (56 atoms, 4 k-points, bands at 2 k-points): 56 s on 32 vCPUs (AMD EPYC).", "HSE06 single point, 3 runs (112 atoms, 2 k-points, cell with vacuum): 2.6 to 6.0 min each on 16 vCPUs, summing to 11 min.", "Together these used 20 vCPU-hours and 4 s of an H100.", "These runs were for 3 cuts of its faces together."]}}